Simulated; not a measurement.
{"formula": "HfRhBi", "space_group": "F-43m", "property": "relaxed structure and formation energy", "method": {"name": "r²SCAN", "program": "dft", "known_error": "On compounds other than oxides and halides in our tests, it missed measured formation enthalpies by 0.06 eV per atom and volumes by 1.6% on average. Its competing phases and elements may have used one too. Put on one zero, their energies agreed within 0.13 meV per atom in nine of ten, but about one magnetic run in fifty ended in another state."}, "notes": ["A learned potential took the relaxation's first steps, and DFT finished it. No distortion of lower symmetry was looked for, except any that an order of spins or orbitals brings, so the crystal may be unstable against one.", "The values with spin–orbit coupling rest on a further run, with no atom moved. All the others leave it out. In our tests on four compounds of Pb, formation energies lay 0.12 eV per atom below measured enthalpies on average without the coupling, and 0.03 below with it.", "The hull is built from a list of measured and predicted phases of these elements, in the same method. Most of those were relaxed by a learned potential and then loosely by DFT, which in a few left the potential's cell as it was.", "In our tests the cohesive energies of 22 transition metals missed by 0.4 eV per atom on average, and a compound carries its elements' errors in proportion.", "Without spin–orbit coupling, which lowers free atoms of Tl, Pb, Bi and Po, the cohesive energy is too high.", "The formation energy is relative to hcp Hf, fcc Rh and rhombohedral Bi.", "Our list of phases has no other structure of this formula, so none was compared.", "Its two gaps alone don't show whether spin–orbit coupling has inverted the bands.", "Without spin–orbit coupling, the gap in r²SCAN of a compound of Pb, Bi or Po can be far wider than the real one, as it is in PbTe and Bi₂Te₃."], "caution": "Some of these results are doubtful; see the notes after them.", "structure": {"cell": {"a": 6.379}, "sites": [["Hf", "4a", 0, 0, 0], ["Rh", "4c", 0.25, 0.25, 0.25], ["Bi", "4b", 0.5, 0.5, 0.5]], "relaxed_in": "r²SCAN", "before_relaxation": {"source": "a calculated one, made by putting other elements into a structure from the Materials Project or the Crystallography Open Database and relaxing it with the learned potential PET-OMat", "space_group": "F-43m", "cell": {"a": 6.422}, "sites": [["Hf", "4a", 0, 0, 0], ["Rh", "4c", 0.25, 0.25, 0.25], ["Bi", "4b", 0.5, 0.5, 0.5]]}}, "values": {"formation_energy_eV_per_atom": -0.737, "energy_above_hull_meV_per_atom": 0, "cohesive_energy_eV_per_atom": 5.43, "band_gap_eV": 0.52, "gap_is_direct": true, "least_direct_gap_eV": 0.52, "density_g_per_cm3": 12.55, "volume_Å3_per_atom": 21.63, "magnetic_order": "none", "formation_energy_with_spin_orbit_eV_per_atom": -0.689, "band_gap_with_spin_orbit_eV": 0.54, "least_direct_gap_with_spin_orbit_eV": 0.54, "dimensions_of_bonding": 3, "is_polar": false, "nearest_neighbours_Å": {"Hf–Rh": 2.76, "Rh–Bi": 2.76}, "neighbours": {"Hf": "4 Rh at 2.76 Å and 6 Bi at 3.19 Å", "Rh": "4 Bi at 2.76 Å and 4 Hf at 2.76 Å", "Bi": "4 Rh at 2.76 Å and 6 Hf at 3.19 Å"}, "lowest_mixture_of_other_formulas": [{"formula": "HfRh", "space_group": "Cmcm", "share_of_atoms": 0.667, "formation_energy_eV_per_atom": -0.946, "structure_is_by_analogy": true}, {"formula": "Bi", "share_of_atoms": 0.333}], "energy_above_that_mixture_meV_per_atom": -106}, "notes_on_the_results": {"notes": ["With a gap as narrow as this crystal's, r²SCAN can put the wrong valley lowest, as it does in Ge.", "The relaxed crystal is itself among the listed phases, one from Alexandria.", "No moments survive from a start with parallel spins.", "The band gap is direct, at Γ."]}, "run_times": {"relaxation_and_ground_state": ["r²SCAN single point, 3 runs (3 atoms): from 3 s (8×8×8 k-mesh) to 6 s (5×5×5 k-mesh, spin-polarised) on 4 vCPUs (AMD EPYC), summing to 14 s.", "r²SCAN relaxation (3 atoms, 7×7×7 k-mesh, 4 steps): 7 s on 4 vCPUs (AMD EPYC).", "r²SCAN single point with band energies, 2 runs (3 atoms, 7×7×7 k-mesh): 5 s (bands at 2 k-points) and 8 s (bands at 72 k-points) on 4 vCPUs (AMD EPYC).", "r²SCAN+SOC single point with band energies, 2 runs (3 atoms, 6×6×6 k-mesh): 6 s (with a search for the band edges over many further k-points) and 8 s (bands at 7 k-points) on 4 vCPUs (AMD EPYC).", "Together these used 3.2 vCPU-minutes."]}}